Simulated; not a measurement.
{"formula": "NiSe2", "space_group": "Pa-3", "property": "band gap", "method": {"name": "HSE06, without phonons or spin–orbit coupling", "program": "dft", "known_error": "In our tests on 44 magnetic insulators of 3d metals, HSE06 missed the measured gap, mostly an edge of absorption, by 0.7 eV on average, and was usually too wide."}, "notes": ["Whether the gap is direct is judged in the zone of the magnetic cell, which is twice as large as the crystal's primitive cell and folds its bands.", "HSE06 can open a false gap in a magnetic chalcogenide, pnictide or intermetallic compound of V, Cr, Fe, Co or Ni that is really a metal, or make a real gap far too wide: in one of our tests three times the measured one.", "The remaining notes are on the crystal's structure and ground state.", "r²SCAN's large moments can open a gap in a chalcogenide or pnictide of Fe, Co or Ni that is really a metal, as FeSe is, though a real gap may also be over twice as wide.", "r²SCAN can choose the wrong magnetic order, or give one to a crystal that really has none."], "caution": "The crystal's structure or ground state is in some doubt; see the notes after the results.", "values": {"band_gap_eV": 1.6, "gap_type": "direct", "least_direct_gap_eV": 1.6}, "structure": {"cell": {"a": 6.034}, "sites": [["Ni", "4a", 0, 0, 0], ["Se", "8c", 0.3861, 0.3861, 0.3861]], "relaxed_in": "r²SCAN", "starting_structure": "a measured one from the Crystallography Open Database"}, "ground_state": {"method": "r²SCAN", "program": "dft", "energy_above_hull_meV_per_atom": 0, "band_gap_eV": 0.4, "magnetic_order": "antiferromagnetic"}, "notes_on_the_results": {"notes": ["The remaining notes are on the crystal's structure and ground state.", "In its magnetic order, a distortion strains the crystal by up to 0.2% and shifts atoms by up to 0.02 Å, which is averaged out in the structure that is given."]}, "run_times": {"this_property": ["HSE06 single point with band energies (24 atoms, 18 k-points, bands at 10 k-points, spin-polarised): 2.8 min on 32 vCPUs (AMD EPYC)."]}}